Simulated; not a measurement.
{"formula": "Zr6NbBi2", "space_group": "P-62m", "property": "orbital make-up of the electronic states", "method": {"name": "r²SCAN, with Löwdin's projections of the states", "program": "our DFT code", "known_error": "In our tests on 61 crystals, our DFT code and VASP agreed within 0.05 eV on a centre and 1 point on a share nine times in ten, but another choice of orbitals often changes a share by 10 to 60% of itself, and typically moves a centre by 0.1 eV, or by 0.3 for an early metal's d and 0.7 for a metal's p."}, "notes": ["Our DFT code projects the states on free atoms' orbitals, made orthogonal by Löwdin's method, and our own script averages over energy, so counts and shares are approximate.", "A shell's centre is the mean energy of the middle 80% of its filled states, over all its element's atoms, and its marks are the means around their 10% and 90% points. Its count includes its share of the bonds, so a formally empty shell has one too.", "Energies are from the Fermi level, and states are counted down to −17 eV. A shell may have gaps between its marks, so its centre is a mean and needn't be a level. Weight in a distant band can pull a mark far out, and the centre too.", "Densities of states are of both spins, and are converged to about 5%, except beside narrow peaks and in dips. Those at the Fermi level are averaged over about 0.1 eV, so beside a steep edge they take in its tail.", "The rest of the states lies in shells that aren't named, such as most elements' outer s, or in no orbital, as between the atoms. Most metals' empty p shells aren't projected on, so their neighbours' counts and shares take in part of that weight.", "These states are calculated without spin–orbit coupling, which would split Bi 6p."], "values": {"filled_shells": {"Zr 4d": {"electrons_per_atom": 3.1, "centre_eV": -1.65, "lower_mark_eV": -3.9, "upper_mark_eV": -0.3}, "Nb 4d": {"electrons_per_atom": 4.5, "centre_eV": -1.82, "lower_mark_eV": -2.8, "upper_mark_eV": -0.8}, "Bi 6s": {"electrons_per_atom": 1.6, "centre_eV": -11.75, "lower_mark_eV": -12.2, "upper_mark_eV": -9.9}, "Bi 6p": {"electrons_per_atom": 3.6, "centre_eV": -3.5, "lower_mark_eV": -4.9, "upper_mark_eV": -1.5}}, "states_at_the_fermi_level_per_eV_per_atom": 0.77, "mean_states_per_eV_per_atom_in_ranges_from_the_fermi_level": {"−1.5 to 0 eV": 0.91, "−0.3 to 0 eV": 0.77, "0 to 0.3 eV": 0.71, "0 to 1.5 eV": 0.81}, "shares_at_the_fermi_level_percent": {"Zr 4d": 78, "Nb 4d": 10, "Bi 6p": 3, "the rest": 9}, "states_at_the_fermi_level_per_eV_per_atom_of_its_element": {"Zr 4d": 0.9, "Nb 4d": 0.67, "Bi 6s": 0.006, "Bi 6p": 0.11}}, "structure": {"cell": {"a": 7.958, "c": 3.81}, "sites": [["Zr", "3f", 0.3981, 0, 0], ["Zr", "3g", 0.754, 0, 0.5], ["Nb", "1a", 0, 0, 0], ["Bi", "2d", "1/3", "2/3", 0.5]], "relaxed_in": "r²SCAN", "starting_structure": "a calculated one from the Alexandria database"}, "ground_state": {"method": "r²SCAN", "program": "our DFT code", "energy_above_hull_meV_per_atom": 24, "magnetic_order": "none"}, "notes_on_the_results": {"notes": ["Within 1.5 eV of the Fermi level the density of states, per eV and atom and averaged over about 0.1 eV, is highest (1.47) at −0.85 eV. It stays above half of that from −1.28 to −0.68 eV. Within 1.5 eV of the Fermi level it is lowest (0.52) at +0.85 eV."]}, "run_times": {"this_property": ["Our DFT code, r²SCAN single point with density of states (9 atoms, 225 k-points, 1,700-point k-mesh for the density of states): 26 s on 16 vCPUs (AMD EPYC)."]}}